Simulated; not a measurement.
{"formula": "Fe4O5", "space_group": "Cmc2_1", "property": "relaxed structure and ground state", "method": {"name": "rVV10", "program": "VASP 6.6.1", "in_general": "The crystal is relaxed with density functional theory in VASP, a plane-wave PAW code, using rVV10, a nonlocal van der Waals functional, with spin. DFT starts from a learned potential's guess (PET-MAD or PET-OMat) where that lies near the starting structure, and from the starting structure too where the guess goes far. A few collinear magnetic orders are tried wherever a moment survives, and the relaxation keeps the starting symmetry unless such an order lowers it. All this is at 0 K, for perfectly ordered crystals, without zero-point energy, spin–orbit coupling or a Hubbard U. VASP gives the energies, forces and stresses, and our own optimiser moves the atoms and the cell, with the stress corrected for the finite cutoff.", "caveats": ["This functional's exchange is a GGA's, which makes a magnetic insulator's gap far too narrow, or closes it. In our test rev-vdW-DF2 gave NiCl₂ 1.0 eV, where HSE06 gave 4.2.", "The ground state's runs didn't search the filling of the open d or f shell, so a state of lower energy, perhaps with a gap, may have been missed."]}, "notes": ["This functional's exchange is a GGA's, which makes a magnetic insulator's gap far too narrow, or closes it. In our test rev-vdW-DF2 gave NiCl₂ 1.0 eV, where HSE06 gave 4.2."], "structure": {"cell": {"a": 2.837, "b": 9.99, "c": 12.736}, "sites": [["Fe", "4a", 0, 0.0046, 0], ["Fe", "4a", 0, 0.237, 0.1291], ["Fe", "4a", 0, 0.2515, 0.8714], ["Fe", "4a", 0, 0.4912, 0.2509], ["O", "4a", 0, 0.1264, 0.3018], ["O", "4a", 0, 0.1538, 0.7148], ["O", "4a", 0, 0.3468, 0.0023], ["O", "4a", 0, 0.3991, 0.3999], ["O", "4a", 0, 0.4177, 0.6139]], "relaxed_in": "rVV10", "starting_structure": "a measured one from the Crystallography Open Database", "before_relaxation": {"space_group": "Cmcm", "cell": {"a": 2.896, "b": 9.822, "c": 12.581}, "sites": [["Fe", "4a", 0, 0, 0], ["Fe", "4c", 0, 0.4925, 0.25], ["Fe", "8f", 0, 0.2657, 0.616], ["O", "4c", 0, 0.8236, 0.25], ["O", "8f", 0, 0.0894, 0.1423], ["O", "8f", 0, 0.354, 0.0374]]}}, "values": {"volume_Å3_per_atom": 10.03, "density_g_per_cm3": 5.58, "formation_energy_eV_per_atom": -1.254, "band_gap_eV": 0.0, "magnetic_order": "antiferromagnetic", "net_spin_moment_μB_per_formula_unit": 0.0, "largest_atomic_spin_moment_μB": 3.38}, "measured": ["Measured at an unlisted temperature, in space group Cmcm: a = 2.896 Å, b = 9.822 Å and c = 12.581 Å (Guignard and Crichton, Mineralogical Magazine 78, 361, 2014; COD 9017651). The relaxed volume is 0.9% larger. The relaxed crystal is less symmetric than the measured one: its cell's shape differs by strains of up to 2.4%, and its atoms are displaced by up to 0.23 Å."], "notes_on_the_results": {"notes": ["Relaxed Fe₄O₅: space group Cmc2_1, 18 atoms in the primitive cell, 10.03 Å³ per atom, 5.58 g/cm³", "The crystal began in space group Cmcm with 18 atoms in the primitive cell, and lost some of that symmetry.", "Neighbours: Fe1 has 7 O (6 at 2.12 to 2.17 and 1 at 2.84 Å) and 3 Fe (2 at 2.84 and 1 at 2.85 Å) [1 more O at 3.16 Å]. Fe2 has 6 O (5 at 1.95 to 2.11 and 1 at 2.46 Å) and 3 Fe (2 at 2.84 and 1 at 2.85 Å) [FeO₆ octahedron, uneven bonds, angles 76 to 110°]. Fe3 and Fe4 have 6 O at 1.92 to 2.22 Å [FeO₆ octahedron, uneven bonds, angles 81 to 102°]. O1 has 6 Fe (4 at 2.06 to 2.07, 1 at 2.46 and 1 at 2.84 Å). O2, O4 and O5 have 5 Fe at 1.97 to 2.22 Å. O3 has 4 Fe (1 at 1.92, 1 at 1.95 and 2 at 2.12 Å).", "Formation energy: −1.254 eV per atom, from ferromagnetic bcc Fe (space group Im-3m) and O₂ molecules.", "Magnetism: antiferromagnetic, with no net moment. Spins are parallel out to 2.85 Å, and opposed in all of the Fe1–Fe3 pairs at 2.96 Å and in all of the Fe2–Fe4 pairs at 2.98 Å. The pairs that O bridges at over 140° are Fe–O–Fe at 4.11 Å (151 to 172°), all opposed. The moments within atomic spheres, whose radii are about 0.4 of each atom's shortest bond and so grow with it, are Fe4 ±3.32, Fe1 ±3.38, Fe3 ±3.28, Fe2 ±3.26, O3 ±0.09, O4 ±0.04, O5 ±0.15 μB.", "This is the lowest state found from 68 collinear starts. On one structure from earlier in the search, far from the final one, rougher runs with fewer k-points give the states these energies in meV per Fe, by the share of Fe–Fe pairs that are opposed: this order (half at 2.90 Å, all at 2.98 Å, all at 3.22 Å, half at 4.06 Å and all at 4.12 Å), −217; all at 2.90 Å, all at 2.98 Å, all at 3.22 Å, all at 4.06 Å and all at 4.12 Å, −198; all at 2.90 Å, all at 2.98 Å, none at 3.22 Å, all at 4.06 Å and all at 4.12 Å, −163; none at 2.90 Å, all at 2.98 Å, all at 3.22 Å, none at 4.06 Å and all at 4.12 Å, −154; parallel, 0. With each relaxed and with the full k-points, this state lies 136 meV per Fe below parallel spins. The list leaves out further states, from −145 up.", "Band gap (rVV10): none, so it is a metal. The density of states at the Fermi level, averaged over about 0.1 eV, is 0.36 per eV per atom."]}, "run_times": {"this_calculation": ["VASP, rVV10 single point, 80 runs: from 83 s (18 atoms, 96 k-points, light settings) to 3.8 h (36 atoms, 48 k-points, spin-polarised, light settings) on 32 vCPUs, summing to 29 h.", "The learned potential PET-OMat, finite-difference Hessian to precondition DFT's relaxation, 15 runs: from 8 s to 20 s (both of those: 18 atoms) on 4 vCPUs (AMD EPYC), summing to 3.2 min.", "VASP, rVV10 relaxation, 15 runs (spin-polarised): from 21 min (18 atoms, 225 k-points, 3 steps) to 4.6 h (36 atoms, 72 k-points, 10 steps) on 32 vCPUs, summing to 32 h.", "VASP, rVV10 single point with band energies (18 atoms, 324 k-points, bands at 217 k-points, spin-polarised): 25 min on 32 vCPUs (AMD EPYC).", "Together these used 1961 vCPU-hours."]}}